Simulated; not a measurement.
{"formula": "Mg14CoBi", "space_group": "P-6m2", "property": "relaxed structure and formation energy", "method": {"name": "r²SCAN", "program": "dft", "known_error": "On magnetic metals in our tests, it missed measured formation enthalpies by 0.08 eV per atom and volumes by 2% on average. Its competing phases and elements may have used any of our builds. Put on one zero, their energies agreed within 0.13 meV per atom in nine of ten, but about one magnetic run in fifty ended in another state."}, "notes": ["A learned potential took the relaxation's first steps, and DFT finished it. No distortion of lower symmetry was looked for, except any that an order of spins or orbitals brings, so the crystal may be unstable against one.", "The values with spin–orbit coupling rest on a further run, with no atom moved and the spins started along c. All the others leave it out.", "The hull is built from a list of measured and predicted phases of these elements, in the same method. Most of those were relaxed by a learned potential and then loosely by DFT, which in a few left the potential's cell as it was.", "In our tests the cohesive energies of 22 transition metals missed by 0.4 eV per atom on average, and a compound carries its elements' errors in proportion.", "Without spin–orbit coupling, which lowers free atoms of Tl, Pb, Bi and Po, the cohesive energy is too high.", "The states at the Fermi level are averaged over about 0.1 eV.", "A label such as Mg1 counts that element's sites, in the structure's order.", "The relaxed crystal is itself among the listed phases, one from the Materials Project.", "r²SCAN puts the magnetic metals Cr, Fe and Co too low in energy beside many of their compounds, so one that has been made can seem unstable, most of all where that element is among its competing phases. In our tests, the formation energies of CoSb, Co₂P, Zr₂Co, HfCo₂, FeGe, FeSi and Cr₃Si lay about 0.1 to 0.2 eV per atom above measured ones, but those of Pt's alloys with Cr or Fe (CrPt₃, FePt, FePt₃ and Fe₃Pt) lay about as far below.", "r²SCAN can give a metal moments that are too large, or that the real one lacks, and can choose the wrong order."], "caution": "Some of these results are doubtful; see the notes after them.", "values": {"formation_energy_eV_per_atom": 0.051, "energy_above_hull_meV_per_atom": 102, "cohesive_energy_eV_per_atom": 1.88, "band_gap_eV": 0.0, "states_at_fermi_level_per_eV_per_atom": 0.39, "unenhanced_sommerfeld_coefficient_mJ_per_K2_per_mol_of_atoms": 0.92, "density_g_per_cm3": 2.88, "volume_Å3_per_atom": 21.89, "magnetic_order": "antiferromagnetic", "kind_of_order_is_decided_in_this_method": true, "net_moment_μB_per_formula_unit": 0.0, "formation_energy_with_spin_orbit_eV_per_atom": 0.056, "band_gap_with_spin_orbit_eV": 0.0, "states_at_fermi_level_with_spin_orbit_per_eV_per_atom": 0.39, "dimensions_of_bonding": 3, "is_polar": false, "nearest_neighbours_Å": {"Mg–Co": 2.98, "Mg–Mg": 3.02, "Mg–Bi": 3.15}, "neighbours": {"Mg1": "12 Mg (3 at 3.12, 3 at 3.13 and 6 at 3.15 Å) [anticuboctahedron]", "Mg2": "10 Mg at 3.02 to 3.20 Å and 2 Co at 3.15 Å [anticuboctahedron]", "Mg3": "10 Mg at 3.12 to 3.27 Å and 2 Bi at 3.15 Å [anticuboctahedron]", "Mg4": "1 Co at 2.98 Å, 10 Mg at 3.02 to 3.27 Å and 1 Bi at 3.25 Å [anticuboctahedron]", "Co": "12 Mg (6 at 2.98 and 6 at 3.15 Å) [anticuboctahedron]", "Bi": "12 Mg (6 at 3.15 and 6 at 3.25 Å) [anticuboctahedron]"}, "lowest_mixture_of_other_formulas": [{"formula": "Mg", "share_of_atoms": 0.781}, {"formula": "Mg3Bi2", "space_group": "Ia-3", "share_of_atoms": 0.156, "formation_energy_eV_per_atom": -0.324, "structure_is_from": "the Materials Project"}, {"formula": "Co", "share_of_atoms": 0.062}], "energy_above_that_mixture_meV_per_atom": 102}, "structure": {"cell": {"a": 6.296, "c": 10.201}, "sites": [["Mg", "2g", 0, 0, 0.252], ["Mg", "3j", 0.8358, 0.1642, 0], ["Mg", "3k", 0.8326, 0.1674, 0.5], ["Mg", "6n", 0.4972, 0.5028, 0.2339], ["Co", "1c", "1/3", "2/3", 0], ["Bi", "1d", "1/3", "2/3", 0.5]], "relaxed_in": "r²SCAN", "before_relaxation": {"source": "a calculated one from the Alexandria database", "space_group": "P-6m2", "cell": {"a": 6.339, "c": 10.109}, "sites": [["Mg", "2g", 0, 0, 0.2546], ["Mg", "3j", 0.8372, 0.1628, 0], ["Mg", "3k", 0.8309, 0.1691, 0.5], ["Mg", "6n", 0.4951, 0.5049, 0.2301], ["Co", "1c", "1/3", "2/3", 0], ["Bi", "1d", "1/3", "2/3", 0.5]]}}, "notes_on_the_results": {"notes": ["The formation energy is relative to hcp Mg, ferromagnetic fcc Co (lower in r²SCAN than its usual form) and rhombohedral Bi.", "Another structure of this formula, one from the Materials Project in space group Amm2, is level with the crystal, and has nearly the same volume.", "In its magnetic order, a distortion strains the crystal by up to 0.2% and shifts atoms by up to 0.02 Å, which is averaged out in the structure that is given."]}, "run_times": {"relaxation_and_ground_state": ["The learned potential PET-OMat, first guess at the structure, which DFT may not use (16 atoms): 8 s on 4 vCPUs (Intel Xeon).", "r²SCAN single point, 2 runs (16 atoms, spin-polarised): 63 s (48 k-points) and 2.6 min (144 k-points, light settings) on 4 vCPUs (Intel Xeon).", "r²SCAN single point, 2 runs (spin-polarised): 44 s (32 atoms, 72 k-points, light settings) and 2.6 min (16 atoms, 847 k-points) on 16 vCPUs (Intel Xeon).", "r²SCAN relaxation, 2 runs (16 atoms, spin-polarised, 4 steps): 1.8 min (144 k-points) and 8.4 min (847 k-points) on 16 vCPUs (Intel Xeon).", "r²SCAN single point (16 atoms, 144 k-points, light settings): 27 s on 4 vCPUs (Intel Xeon).", "r²SCAN single point, 5 runs (32 atoms, spin-polarised): from 44 s (72 k-points, light settings) to 5.7 min (324 k-points) on 16 vCPUs (Intel Xeon), summing to 11 min.", "r²SCAN relaxation, 2 runs (32 atoms, spin-polarised, 4 steps): 68 s (72 k-points) and 3.2 min (324 k-points) on 16 vCPUs (Intel Xeon).", "r²SCAN single point with band energies (32 atoms, 324 k-points, bands at 73 k-points, spin-polarised): 3.9 min on 16 vCPUs (Intel Xeon).", "r²SCAN single point with density of states (32 atoms, 45 k-points, 360-point k-mesh for the density of states, spin-polarised): 91 s on 16 vCPUs (Intel Xeon).", "r²SCAN+SOC single point with density of states (32 atoms, 45 k-points, 360-point k-mesh for the density of states): 5.5 min on 16 vCPUs (Intel Xeon).", "Together these used 11 vCPU-hours."]}}